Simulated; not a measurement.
{"formula": "LuSeI", "space_group": "Pmmn", "property": "Bader charges", "method": {"name": "r²SCAN+rVV10, with Bader's analysis of the density", "program": "our DFT code", "known_error": "In our tests on over 100 crystals, our DFT code's and VASP's mean charges of an element differed by 0.01 e in the median, and by about 0.3 e at most, in perchlorates, where our DFT code's match a calculation with all the electrons."}, "notes": ["A Bader charge is not an oxidation state: in a salt it's usually smaller, and in an alloy it also counts how the atoms share the space.", "Our own script averages the atoms' charges, and gives any maximum of the density on a bond between two like atoms of a non-metal or metalloid to those atoms.", "The values leave out spin–orbit coupling.", "The remaining notes are on the crystal's structure and ground state.", "The gap in r²SCAN+rVV10 is typically 20 to 30% too narrow, by our tests.", "With spin–orbit coupling a gap in r²SCAN+rVV10 is usually too narrow, so it needn't be nearer the real one than the gap without."], "structure": {"origin_choice": 2, "cell": {"a": 4.11, "b": 5.523, "c": 8.805}, "sites": [["Lu", "2a", 0.25, 0.25, 0.1227], ["Se", "2b", 0.25, 0.75, 0.0932], ["I", "2b", 0.25, 0.75, 0.6341]], "relaxed_in": "r²SCAN+rVV10", "starting_structure": "a calculated one, made by putting other elements into a structure from the Materials Project or the Crystallography Open Database and relaxing it with the learned potential PET-OMat"}, "values": {"mean_charges_e": {"Lu": 1.92, "Se": -1.28, "I": -0.64}, "mean_basin_volumes_Å3": {"Lu": 14.7, "Se": 35.4, "I": 49.6}}, "ground_state": {"method": "r²SCAN+rVV10", "program": "our DFT code", "energy_above_hull_meV_per_atom": 0, "magnetic_order": "none"}, "run_times": {"this_property": ["Our DFT code, r²SCAN+rVV10 single point with Bader charges (6 atoms, 180 k-points): 38 s on 4 vCPUs (Intel Xeon)."]}}